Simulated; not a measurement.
{"formula": "MnGa4", "space_group": "Im-3m", "property": "sound speeds, the Debye temperature, and rough estimates of the thermal conductivity", "method": {"name": "Christoffel's equation for sound, starting from the crystal as relaxed in r²SCAN+D4", "program": "dft", "run_in": "r²SCAN+D4", "by_quantity": ["Debye temperature, longitudinal speed of sound, transverse speed of sound: r²SCAN+D4, from the elastic constants"], "in_general": "The elastic constants, from strained cells in the ground state's own method, give the speeds and the Debye temperature. Cahill's model gives the conductivity of a glass, and Slack's formula a rough one for the crystal, with no scattering calculated and the anharmonicity guessed from Poisson's ratio. In our test on 51 measured crystals, with r²SCAN's elastic constants, Slack's was typically off by a factor of 2.6, either way. The ground state's own program gives the stresses. Our own scripts fit the elastic constants to them, and apply the published formulas."}, "structure": {"cell": {"a": 5.543}, "sites": [["Mn", "2a", 0, 0, 0], ["Ga", "8c", 0.25, 0.25, 0.25]], "relaxed_in": "r²SCAN+D4", "starting_structure": "a calculated one from the Materials Project"}, "values": {"longitudinal_sound_speed_of_a_polycrystal_in_km/s": 5.35, "shear_sound_speed_of_a_polycrystal_in_km/s": 3.28, "Debye_mean_of_the_sound_speeds_in_km/s": 3.62, "highest_sound_speed_in_any_direction_in_km/s": 5.46, "lowest_sound_speed_in_any_direction_in_km/s": 3.09, "acoustic_impedance_of_a_polycrystal_in_MRayl": 34.9, "Debye_temperature_from_the_elastic_constants_in_K": 418, "least_lattice_thermal_conductivity_at_300_K_by_Cahill's_model_in_W/(m_K)": 0.9, "lattice_thermal_conductivity_at_300_K_by_Slack's_formula_in_W/(m_K)": null}, "notes_on_the_results": {"notes": ["Sound, from the elastic constants by the DFT code's r²SCAN+D4: in a polycrystal 5.35 km/s lengthwise and 3.28 in shear, from a bulk modulus of 93.3 GPa, a shear modulus of 70.0 GPa and a density of 6.51 g/cm³. Its acoustic impedance is 34.9 MRayl.", "The three waves' speeds in km/s are 5.20, 3.41 and 3.41 along a. Over all directions they range from 3.09 to 5.46.", "Debye temperature: 418 K, from a mean speed of 3.62 km/s, which is over the single crystal's directions and weights the slowest waves most.", "Cahill's model gives 0.90 W/(m K) at 300 K for the conductivity that its lattice would have as a glass, which is roughly the least that it could have.", "In r²SCAN+D4 it is a metal, whose electrons carry and scatter heat, so Slack's estimate is left out.", "A scan of these strained cells with the program dftd4 found no sharp step in D4."]}, "run_times": {"this_calculation": ["r²SCAN+D4 relaxation in a fixed cell for the elastic constants, 3 runs (10 atoms, 12×12×12 k-mesh, spin-polarised, 1 step): 59 s to 4.7 min each on 16 vCPUs (Intel Xeon), summing to 8.1 min.", "dftd4, D4 dispersion coefficients under strain (10 atoms): 2 s on 4 vCPUs (AMD EPYC).", "Together these used 2.2 vCPU-hours."]}}